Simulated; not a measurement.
{"formula": "Sb2SeBr", "space_group": "R-3m", "property": "spin–orbit splittings at the band edges", "method": {"name": "r²SCAN with spin–orbit coupling", "program": "dft", "known_error": "In our tests on 11 semiconductors with no atom heavier than tellurium, r²SCAN's split-off energies were typically 5% under the measured ones (in Carrier and Wei, arXiv:cond-mat/0403409), while its gaps are usually too narrow, and its spin splittings have had only one test against measurement (Sakano et al., arXiv:1205.3005)."}, "notes": ["The bands, and so the gap, were made self-consistent with spin–orbit coupling, with no atom moved.", "The remaining notes are on the crystal's structure and ground state.", "With spin–orbit coupling a gap in r²SCAN+rVV10 is usually too narrow, so it needn't be nearer the real one than the gap without."], "caution": "The crystal's structure or ground state is in some doubt; see the notes after the results.", "structure": {"cell": {"a": 4.064, "c": 52.358}, "sites": [["Sb", "6c", 0, 0, 0.0562], ["Sb", "6c", 0, 0, 0.1821], ["Se", "6c", 0, 0, 0.3058], ["Br", "6c", 0, 0, 0.4256]], "relaxed_in": "r²SCAN+rVV10", "starting_structure": "a calculated one, made by putting other elements into a structure from the Materials Project or the Crystallography Open Database and relaxing it with the learned potential PET-OMat"}, "values": {"r²SCAN_gap_without_the_coupling_eV": 0.14, "r²SCAN_gap_with_the_coupling_eV": 0.0}, "ground_state": {"method": "r²SCAN+rVV10", "program": "dft", "energy_above_hull_meV_per_atom": 53, "magnetic_order": "none"}, "notes_on_the_results": {"notes": ["With the coupling any gap is under 0.05 eV in this functional, so there are no band edges to tell of.", "The remaining notes are on the crystal's structure and ground state.", "In r²SCAN+rVV10, a gap as narrow as this crystal's is often half the real one, or less."]}, "run_times": {"this_property": ["r²SCAN single point, 2 runs (8 atoms): 5 s (49 k-points) and 10 s (196 k-points) on 4 vCPUs (Intel Xeon).", "r²SCAN single point with band energies, 2 runs (8 atoms, 121 k-points): 10 s (bands at 8 k-points) and 15 s (bands at 63 k-points) on 4 vCPUs (Intel Xeon).", "r²SCAN+SOC single point with band energies (8 atoms, 100 k-points, with a search for the band edges over many further k-points): 17 s on 16 vCPUs (Intel Xeon).", "Together these used 7.2 vCPU-minutes."]}}